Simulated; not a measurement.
{"formula": "MgPdSb", "space_group": "F-43m", "property": "Bader charges", "method": {"name": "r²SCAN, with Bader's analysis of the density", "program": "our DFT code", "known_error": "In our tests on over 100 crystals, our DFT code's and VASP's mean charges of an element differed by 0.01 e in the median, and by about 0.3 e at most, in perchlorates, where our DFT code's match a calculation with all the electrons."}, "notes": ["A Bader charge is not an oxidation state: in a salt it's usually smaller, and in an alloy it also counts how the atoms share the space.", "Our own script averages the atoms' charges, and gives any maximum of the density on a bond between two like atoms of a non-metal or metalloid to those atoms.", "Electrons between the atoms, as in an electride, count as an atom's unless the density has a maximum there.", "The values leave out spin–orbit coupling."], "values": {"mean_charges_e": {"Mg": 1.61, "Pd": -1.26, "Sb": -0.35}, "mean_basin_volumes_Å3": {"Mg": 6.3, "Pd": 25.6, "Sb": 30.4}}, "structure": {"cell": {"a": 6.295}, "sites": [["Mg", "4a", 0, 0, 0], ["Pd", "4c", 0.25, 0.25, 0.25], ["Sb", "4b", 0.5, 0.5, 0.5]], "relaxed_in": "r²SCAN", "starting_structure": "a calculated one from the Materials Project"}, "ground_state": {"method": "r²SCAN", "program": "our DFT code", "energy_above_hull_meV_per_atom": 0, "magnetic_order": "none"}, "run_times": {"this_property": ["Our DFT code, r²SCAN single point with Bader charges (3 atoms, 15×15×15 k-mesh): 11 s on 4 vCPUs (Intel Xeon)."]}}